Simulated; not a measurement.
{"formula": "CaTaNbO6", "space_group": "P-31c", "property": "Seebeck coefficient against doping and temperature", "of": {"carriers": "electrons"}, "method": {"name": "Boltzmann equation at a constant relaxation time, on HSE06's bands with spin–orbit coupling, as our own script fitted them to its levels and r²SCAN's", "program": "The DFT code and BoltzTraP2 26.3.1", "known_error": "In our only tests with gaps over 1 eV in r²SCAN, on three oxides and TiCoSb, whose gaps reach 2.2 eV, it fell short of all 14 measured coefficients, typically by a third. Our checks add no k-points between the lines that a note describes, so a value can occasionally be off by several times what they show, above all where many bands cross near an edge, as in a supercell."}, "notes": ["Each mass is that of one parabolic band with as many electrons and the same conductivity or Seebeck coefficient.", "The values without an axis are for grains of all orientations side by side.", "While one sign of carrier conducts, the coefficient depends on how the relaxation time changes with energy, and not on its length. The second set of values has scattering in proportion to the density of states, which in doped crystals missed measurements by more, nearly always falling short, and sometimes had the wrong sign.", "Doping only moves the Fermi level in the static crystal's bands, which is crude at 10²¹ per cm³. Phonon drag and polarons are left out, and whether the crystal can be so doped or so heated isn't calculated.", "The remaining notes are on the crystal's structure and ground state.", "In a wide-gap oxide of Ti, V, Nb, Ta, Mo or W, the gap in r²SCAN is typically 0 to 15% below the measured edge of absorption, by our tests."], "caution": "Some of these results are doubtful; see the notes after them.", "structure": {"cell": {"a": 5.276, "c": 9.912}, "sites": [["Ca", "2b", 0, 0, 0], ["Ta", "2c", "1/3", "2/3", 0.25], ["Nb", "2d", "2/3", "1/3", 0.25], ["O", "12i", 0.0004, 0.3699, 0.1415]], "relaxed_in": "r²SCAN", "starting_structure": "a calculated one from the Alexandria database"}, "values": {"net_doping_per_cm3": [1e+18, 1e+19, 1e+20, 1e+21], "seebeck_coefficient_microvolt_per_K": {"300 K": [-703, -505, -310, -134], "600 K": [-823, -625, -427, -236], "900 K": [-886, -688, -490, -295]}, "seebeck_coefficient_with_scattering_by_density_of_states_microvolt_per_K": {"300 K": [-621, -423, -227, -49], "600 K": [-756, -557, -360, -172], "900 K": [-841, -643, -446, -256]}, "seebeck_coefficient_by_axis_microvolt_per_K": {"a": {"300 K": [-702, -504, -308, -133], "600 K": [-830, -632, -434, -245], "900 K": [-897, -699, -501, -307]}, "c": {"300 K": [-709, -511, -316, -136], "600 K": [-800, -602, -404, -208], "900 K": [-839, -641, -442, -244]}}, "conductivity_over_relaxation_time_1e18_per_ohm_m_s": {"300 K": [0.0066, 0.066, 0.63, 4.5], "600 K": [0.0025, 0.025, 0.25, 2.2], "900 K": [0.0017, 0.017, 0.17, 1.6]}, "conductivity_over_relaxation_time_by_axis_1e18_per_ohm_m_s": {"a": {"300 K": [0.0076, 0.076, 0.72, 5.1], "600 K": [0.003, 0.03, 0.29, 2.6], "900 K": [0.0021, 0.021, 0.21, 2.0]}, "c": {"300 K": [0.0047, 0.047, 0.45, 3.3], "600 K": [0.0017, 0.017, 0.17, 1.5], "900 K": [0.00098, 0.0098, 0.097, 0.9]}}, "fermi_level_above_the_conduction_band_bottom_eV": {"300 K": [-0.15, -0.09, -0.03, 0.03], "600 K": [-0.39, -0.28, -0.16, -0.03], "900 K": [-0.65, -0.47, -0.29, -0.11]}, "conductivity_mass_in_electron_masses": {"300 K": [4.3, 4.3, 4.5, 6.2], "600 K": [11, 11, 11, 13], "900 K": [16, 16, 16, 17]}, "seebeck_mass_in_electron_masses": {"300 K": [5.1, 5.1, 5.1, 5.2], "600 K": [6.4, 6.4, 6.4, 6.5], "900 K": [7.0, 7.0, 7.0, 7.0]}, "highest_power_factor_over_relaxation_time_1e10_W_per_m_K2_s": {"300 K": 9.0, "600 K": 12, "900 K": 14}, "doping_at_that_power_factor_per_cm3": {"300 K": 5e+20, "600 K": 1e+21, "900 K": 1e+21}, "seebeck_coefficient_at_that_power_factor_microvolt_per_K": {"300 K": -180, "600 K": -236, "900 K": -295}, "gap_of_these_bands_eV": 5.4}, "ground_state": {"method": "r²SCAN", "program": "dft", "energy_above_hull_meV_per_atom": 47, "magnetic_order": "none"}, "notes_on_the_results": {"notes": ["The bands are r²SCAN's, corrected by a fit to HSE06's own levels at 38 k-points. Near the edges the fit misses a point that is left out of it by about 3 meV, on average.", "The bands have a gap of 5.40 eV, against a gap of 4.31 eV in r²SCAN with spin–orbit coupling.", "Within 0.3 eV of their bottom, the conduction bands have minima at M (3 valleys), at Γ (one valley, 0.03 eV higher), at A (one valley, 0.08 eV higher), at L (3 valleys, 0.12 eV higher) and further off at other points. Valleys with a barrier of under 15 meV between them count as one. Where two bands cross, the interpolation can make the crossing look like a valley.", "The sums count the calculated bands' states within 1.2 eV of the band edges, with BoltzTraP2's limit on the Fermi function's argument (fd._FD_XMAX) set to 60. For the second set, our script finds the mean squared velocity at each energy in bins of 0.005 meV, on up to eight randomly shifted k-meshes.", "BoltzTraP2 interpolated the bands from 271 k-points that symmetry leaves distinct, and misses further points near the edges by about 3 meV. The crystal's lattice planes lie up to 9.9 Å apart, so each k-point near a band edge was put on a line of 16 across the zone, at right angles to those planes. As a check, the sums were repeated with lines of half as many, and with a Fourier series that is smoother from one line to the next, each time with other random shifts. That changes the given tables of Seebeck coefficients and conductivities by 5% or less, with a coefficient's size taken as at least 86 μV/K and at most 500.", "The highest power factor is sought among the dopings of 10¹⁷ to 10²¹ per cm³ that give the coefficient the carriers' own sign, and leave the Fermi level within 0.5 eV of the gap. At 600 and 900 K it is still rising at one of those limits."]}, "run_times": {"this_property": ["r²SCAN+SOC single point with band energies, 4 runs (18 atoms, 48 k-points): from 17 s (bands at 8 k-points) to 1.7 min (bands at 55 k-points) on 16 vCPUs (Intel Xeon), summing to 2.9 min.", "Gaussian-process model of a hybrid's correction to the bands, 3 runs: 1 to 2 s each on 4 vCPUs (Intel Xeon), summing to 5 s.", "HSE06+SOC single point with band energies, 4 runs (18 atoms, 32 k-points, light settings): from 2.2 min (bands at 9 k-points) to 3.9 min (bands at 6 k-points) on 32 vCPUs (Intel Xeon), summing to 12 min.", "r²SCAN+SOC single point with band energies, 3 runs (18 atoms, 48 k-points): from 26 s (bands at 66 k-points) to 78 s (bands at 67 k-points) on 16 vCPUs (Intel Xeon), summing to 2.8 min.", "BoltzTraP2, band interpolation and Boltzmann transport, 3 runs (18 atoms, 20 bands): from 27 s (139 irreducible k-points) to 41 s (271 irreducible k-points) on 4 vCPUs (AMD EPYC), summing to 1.8 min.", "BoltzTraP2, band interpolation and search for valleys (18 atoms, 20 bands, 77 irreducible k-points): 3 s on 4 vCPUs (AMD EPYC).", "Together these used 8.0 vCPU-hours."]}}